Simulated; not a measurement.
{"formula": "Zn2Ta2O7", "space_group": "C2/c", "property": "orbital make-up of the electronic states", "method": {"name": "r²SCAN, with Löwdin's projections of the states", "program": "our DFT code", "known_error": "In our tests on 61 crystals, our DFT code and VASP agreed within 0.05 eV on a centre and 1 point on a share nine times in ten, but another choice of orbitals often changes a share by 10 to 60% of itself, and typically moves a centre by 0.1 eV, or by 0.3 for an early metal's d and 0.7 for a metal's p."}, "notes": ["Our DFT code projects the states on free atoms' orbitals, made orthogonal by Löwdin's method, and our own script averages over energy, so counts and shares are approximate.", "A shell's centre is the mean energy of the middle 80% of its filled states, over all its element's atoms, and its marks are the means around their 10% and 90% points. Its count includes its share of the bonds, so a formally empty shell has one too.", "What a shell has below the lowest energy that is counted, as in the 2s bands of N, O and F, is left out, so its count can be short.", "In our tests against measurement (in arXiv:1505.05245 and arXiv:2007.11150), r²SCAN put the d states of Zn and Cd 1.6 to 3.2 eV too high.", "Energies are from the valence-band top, and states are counted down to −12 eV, or −17 for Zn 3d. A shell may have gaps between its marks, so its centre is a mean and needn't be a level. Weight in a distant band can pull a mark far out, and the centre too.", "The shares of the highest filled and the lowest empty state are means over any states that are degenerate with them. Those within 0.3 eV can differ, since a flatter band nearby can outweigh that state.", "The rest of the states lies in shells that aren't named, such as most elements' outer s, or in no orbital, as between the atoms. Most metals' empty p shells aren't projected on, so their neighbours' counts and shares take in part of that weight.", "These states are calculated without spin–orbit coupling, which would split Ta 5d.", "The remaining notes are on the crystal's structure and ground state.", "In a wide-gap oxide of Ti, V, Nb, Ta, Mo or W, the gap in r²SCAN is typically 0 to 15% below the measured edge of absorption, by our tests."], "caution": "The crystal's structure or ground state is in some doubt; see the notes after the results.", "structure": {"cell": {"a": 6.713, "b": 8.558, "c": 11.084, "beta": 111.13}, "sites": [["Zn", "8f", 0.203, 0.0646, 0.4962], ["Ta", "8f", 0.3002, 0.2179, 0.804], ["O", "4e", 0, 0.7502, 0.25], ["O", "8f", 0.1121, 0.1172, 0.0777], ["O", "8f", 0.1547, 0.2945, 0.3586], ["O", "8f", 0.186, 0.4738, 0.1236]], "relaxed_in": "r²SCAN", "starting_structure": "a guess, made by putting other elements into another crystal's structure, and relaxing or resizing it with learned potentials"}, "values": {"filled_shells": {"Zn 3d": {"electrons_per_atom": 9.9, "centre_eV": -3.93, "lower_mark_eV": -5.0, "upper_mark_eV": -1.6}, "Ta 5d": {"electrons_per_atom": 2.4, "centre_eV": -3.5, "lower_mark_eV": -5.2, "upper_mark_eV": -1.4}, "O 2p": {"electrons_per_atom": 5.0, "centre_eV": -2.43, "lower_mark_eV": -5.0, "upper_mark_eV": -0.5}}, "shares_within_0.3_eV_of_the_valence_band_top_percent": {"O 2p": 84, "Zn 3d": 13, "Ta 5d": 2, "the rest": 2}, "shares_within_0.3_eV_of_the_conduction_band_bottom_percent": {"Ta 5d": 75, "O 2p": 12, "the rest": 12}, "shares_of_the_highest_filled_state_percent": {"O 2p": 83, "Zn 3d": 14, "Ta 5d": 1, "the rest": 2}, "shares_of_the_lowest_empty_state_percent": {"Ta 5d": 73, "O 2p": 11, "the rest": 15}}, "ground_state": {"method": "r²SCAN", "program": "our DFT code", "energy_above_hull_meV_per_atom": 77, "magnetic_order": "none"}, "notes_on_the_results": {"notes": ["The remaining notes are on the crystal's structure and ground state.", "The crystal's relaxation moved far from the starting structure.", "Learned potentials relaxed some other structures of this formula and put them higher, and DFT didn't calculate them, so one may still be lower."]}, "run_times": {"this_property": ["Our DFT code, r²SCAN single point with density of states (22 atoms, 75 k-points, 726-point k-mesh for the density of states): 61 s on 16 vCPUs (Intel Xeon)."]}}